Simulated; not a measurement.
{"formula": "Li2(N2H4)(BH4)2", "space_group": "P2_12_12_1", "property": "spin–orbit splittings at the band edges", "method": {"name": "r²SCAN with spin–orbit coupling", "program": "dft", "known_error": "In our tests on 11 semiconductors with no atom heavier than tellurium, r²SCAN's split-off energies were typically 5% under the measured ones (in Carrier and Wei, arXiv:cond-mat/0403409), while its gaps are usually too narrow, and its spin splittings have had only one test against measurement (Sakano et al., arXiv:1205.3005)."}, "notes": ["The bands, and so the gap, were made self-consistent with spin–orbit coupling, with no atom moved.", "Coordinates of k are in the reciprocal axes of the conventional cell.", "The remaining notes are on the crystal's structure and ground state.", "The gap in r²SCAN+rVV10 is typically 20 to 30% too narrow, by our tests."], "caution": "The crystal's structure or ground state is in some doubt; see the notes after the results.", "structure": {"cell": {"a": 6.72, "b": 7.398, "c": 11.429}, "sites": [["Li", "4a", 0.2505, 0.0928, 0.2324], ["Li", "4a", 0.2384, 0.5822, 0.2572], ["B", "4a", -0.005, 0.9394, 0.8905], ["B", "4a", 0.0038, 0.8449, 0.2798], ["N", "4a", 0.0854, 0.963, 0.584], ["N", "4a", 0.1154, 0.392, 0.9125], ["H", "4a", -0.0073, 0.0445, 0.8072], ["H", "4a", 0.0068, 0.9869, 0.3345], ["H", "4a", 0.0241, 0.0216, 0.9808], ["H", "4a", -0.0006, 0.7211, 0.3502], ["H", "4a", 0.0718, 0.0998, 0.592], ["H", "4a", 0.1009, 0.2561, 0.9244], ["H", "4a", 0.1657, 0.3624, 0.6013], ["H", "4a", 0.1405, 0.3388, 0.285], ["H", "4a", 0.1442, 0.9441, 0.5027], ["H", "4a", 0.1502, 0.8339, 0.2172], ["H", "4a", 0.1253, 0.8253, 0.878], ["H", "4a", 0.195, 0.4396, 0.9821]], "relaxed_in": "r²SCAN+rVV10", "starting_structure": "a measured one from the Crystallography Open Database"}, "values": {"r²SCAN_gap_without_the_coupling_eV": 6.71, "r²SCAN_gap_with_the_coupling_eV": 6.71, "valence_top_at": "near k = (0.33, 0, 0)", "conduction_bottom_at": "near k = (0, 0, 0.33)", "valence_spin_splitting_meV": 0, "conduction_spin_splitting_meV": 0}, "ground_state": {"method": "r²SCAN+rVV10", "program": "dft", "energy_above_hull_meV_per_atom": 121, "magnetic_order": "none"}, "notes_on_the_results": {"notes": ["Without the coupling, neither edge is a threefold level that lies clear of the other bands, so no split-off energy is given.", "Spins at the valence edge: the band's two branches lie within 1 meV of each other. The edge lies 0.156 Å⁻¹ from the zone-boundary point k = (0.5, 0, 0), where time reversal makes them meet, and 22 meV higher than the band there. That is more than the splitting, so the edge has been moved by something else, and no linear coefficient describes it.", "Spins at the conduction edge: the band's two branches lie within 1 meV of each other. The edge lies 0.092 Å⁻¹ from the zone-boundary point k = (0, 0, 0.5), where time reversal makes them meet, and 13 meV lower than the band there. That is more than the splitting, so the edge has been moved by something else, and no linear coefficient describes it.", "The remaining notes are on the crystal's structure and ground state.", "The crystal's relaxation moved far from the starting structure.", "Its volume ends 10% smaller than in the measured structure from which it began. The calculation leaves out thermal and zero-point expansion."]}, "run_times": {"this_property": ["r²SCAN single point (72 atoms, 18 k-points): 19 s on 4 vCPUs (AMD EPYC).", "r²SCAN single point (72 atoms, 90 k-points): 26 s on 16 vCPUs (AMD EPYC).", "r²SCAN single point with band energies, 2 runs (72 atoms, 18 k-points): 21 s (bands at 22 k-points) and 42 s (bands at 56 k-points) on 16 vCPUs (AMD EPYC).", "r²SCAN+SOC single point with band energies (72 atoms, 18 k-points, with a search for the band edges over many further k-points): 2.3 min on 16 vCPUs (AMD EPYC).", "Together these used 61 vCPU-minutes."]}}